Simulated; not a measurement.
{"formula": "MnPd9Al2", "space_group": "P4/mmm", "property": "Bader charges", "method": {"name": "r²SCAN, with Bader's analysis of the density", "program": "our DFT code", "known_error": "In our tests on over 100 crystals, our DFT code's and VASP's mean charges of an element differed by 0.01 e in the median, and by about 0.3 e at most, in perchlorates, where our DFT code's match a calculation with all the electrons."}, "notes": ["Sites are numbered by element in the order of the structure's list, and are given only where an element's atoms differ by 0.05 e or more.", "A Bader charge is not an oxidation state: in a salt it's usually smaller, and in an alloy it also counts how the atoms share the space.", "Our own script averages the atoms' charges, and gives any maximum of the density on a bond between two like atoms of a non-metal or metalloid to those atoms.", "Electrons between the atoms, as in an electride, count as an atom's unless the density has a maximum there.", "The remaining notes are on the crystal's structure and ground state.", "r²SCAN can give a metal moments that are too large, or that the real one lacks, and can choose the wrong order."], "caution": "The crystal's structure or ground state is in some doubt; see the notes after the results.", "values": {"mean_charges_e": {"Mn": 0.97, "Pd": -0.5, "Al": 1.76}, "charges_of_unlike_sites_e": {"Pd1": -0.34, "Pd2": -0.6, "Pd3": -0.54, "Pd4": -0.47}, "mean_basin_volumes_Å3": {"Mn": 10.9, "Pd": 16.7, "Al": 7.2}}, "structure": {"cell": {"a": 3.897, "c": 11.545}, "sites": [["Mn", "1a", 0, 0, 0], ["Pd", "1c", 0.5, 0.5, 0], ["Pd", "2e", 0, 0.5, 0.5], ["Pd", "2h", 0.5, 0.5, 0.3343], ["Pd", "4i", 0, 0.5, 0.1699], ["Al", "2g", 0, 0, 0.3346]], "relaxed_in": "r²SCAN", "starting_structure": "a calculated one, made by putting other elements into a structure from the Materials Project or the Crystallography Open Database and relaxing it with the learned potential PET-OMat"}, "ground_state": {"method": "r²SCAN", "program": "our DFT code", "energy_above_hull_meV_per_atom": 34, "magnetic_order": "ferromagnetic", "kind_of_order_is_decided_in_this_method": false}, "notes_on_the_results": {"notes": ["The remaining notes are on the crystal's structure and ground state.", "The magnetic order is undecided, since the lowest states are too close to rank with confidence."]}, "run_times": {"this_property": ["Our DFT code, r²SCAN single point with Bader charges (12 atoms, 648 k-points, spin-polarised): 32 s on 16 vCPUs (AMD EPYC)."]}}